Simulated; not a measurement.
{"material": "Ba3Ir4Ge16", "space_group": "I4/mmm (139)", "method": "Plane-wave PAW DFT in our DFT code, on a perfect, fully ordered crystal, which may really be disordered, or stable only at another pressure or temperature. The main method, r²SCAN, relaxed it at 0 K within its space group, and searched its primitive cell for a lower electronic or magnetic state. Its Fermi surface is in r²SCAN, PBEsol, LAK (the meta-GGA of Lebeda, Aschebrock and Kümmel), HSE06 and r²SCAN with spin–orbit coupling, all from that structure and any moments, with no further search. Spin–orbit coupling is left out unless it's named. The interpolated bands were cut into sheets at a row of energies, for a thermal mean at 295 K, and Chambers's formula was summed over the electrons' semiclassical orbits on them, without magnetic breakdown. Except in any section on phonons, the scattering isn't calculated. Every state is assumed to have either the same mean free path λ or the same relaxation time, whose size then cancels from the weak-field Hall coefficient. In r²SCAN, PBEsol, LAK, HSE06 and r²SCAN with spin–orbit coupling the sheets are the program's coarser ones, since the run with the usual ones failed. The Hall tensors for assumed scattering in r²SCAN, PBEsol, LAK, HSE06 and r²SCAN with spin–orbit coupling, at 295 K, and any bands' parts of them, come instead from further runs, in which our own code summed the weak-field limit of Chambers's formula over the sheets' triangles, with no orbits. Those sheets were cut at the usual accuracy. In PBEsol that sum took a denser row of energies, since its terms change sharply with energy.", "definitions": "The Hall tensor R is that of E = (R B) × J, and is negative for electrons. Its mean is a third of its trace. The Hall density is 1/|eR|, from that mean, and counts the carriers only for a single round pocket. ρλ is the resistivity times an equal path, and its mean is that of the mean conductivity. The Hall mobility is the size of the mean R over the mean resistivity, so in an anisotropic metal it mixes directions. It's left out where the anisotropy is extreme, or puts it above the mobility for every choice of axes. The ballistic conductance is per area of the named plane. x lies along a, y in the plane of a and b, and z at right angles to both.", "tests": "Our tests, as shares of a Hall tensor's largest component (or of 0.5e-10 m³/C, if that is more), for assumed scattering: in the main method, finer meshes and sheets moved about 4,000 metals' tensors at 0 K by a median 0.3%, about one in 100 by over 10%, and the worst by 56%. Our own sum over the triangles stands in for the orbits where the usual sheets failed, where ρλ differs over tenfold between directions, or where the tensors at 0 and 295 K lie very far apart. In PBEsol, VASP with BoltzTraP2 repeated 131 cells of up to 8 atoms within a median 2.5% for equal paths and 5% for equal times, though a tenth were over about 20% off, and the worst 73%. The finer settings moved the mean transverse magnetoresistance at 100 T nm by a median 0.3% of itself and up to 20%, where it's over 0.001%. HSE06's k-mesh is twice as coarse as the others', and neither it nor the phonons' meshes were tested.", "lab_check": "Our Hall coefficients missed their lab check, which was fixed beforehand for equal paths. In 15 nonmagnetic compounds at room temperature, two of them silicides and none an aluminide, the main method's differed from the measured ones by a median 59%, with one sign wrong, and 5 of 14 elements' signs were wrong too. For equal times the compounds' differed by 57%, with no sign wrong. With the phonons' own scattering they differed by 39%, with no sign wrong, in the 14 that gave a value. Most of the measurements are of films or were read off figures, and three doubtful ones were left out. Other studies of three of our worst misses, which we looked for only afterwards, differ from those used by up to tenfold and lie nearer to ours, so these figures may overstate our errors up to twofold.", "doubts": ["Some of these results are doubtful; see the notes after them."], "with_the_phonons'_scattering": "Its phonons weren't calculated, so its stability is unchecked too.", "Hall_coefficient_at_295_K_for_assumed_scattering_1e-10_m3_C": {"r²SCAN": {"equal_mean_free_paths": {"field along a": 1.72, "field along c": -1.83, "mean": 0.538}, "equal_relaxation_times": {"field along a": 4.84, "field along c": 2.17, "mean": 3.95}}, "PBEsol": {"equal_mean_free_paths": {"field along a": 1.24, "field along c": -0.759, "mean": 0.575}, "equal_relaxation_times": {"field along a": 4.72, "field along c": 4.49, "mean": 4.64}}, "LAK": {"equal_mean_free_paths": {"field along a": 1.64, "field along c": -3.54, "mean": -0.083}, "equal_relaxation_times": {"field along a": 4.7, "field along c": 0.609, "mean": 3.34}}, "HSE06": {"equal_mean_free_paths": {"field along a": 1.18, "field along c": -2.91, "mean": -0.179}, "equal_relaxation_times": {"field along a": 3.06, "field along c": 0.359, "mean": 2.16}}, "r²SCAN with spin–orbit coupling": {"equal_mean_free_paths": {"field along a": 11.8, "field along c": -0.956, "mean": 7.52}, "equal_relaxation_times": {"field along a": 17.9, "field along c": 3.7, "mean": 13.2}}}, "its_mean_for_equal_paths": {"sign": "The methods disagree on its sign.", "range_across_methods_1e-10_m3_C": 7.7, "as_percent_of_their_mean_size": 430.0, "equal_times_give_the_opposite_sign_in": ["LAK", "HSE06"]}, "from_that_mean": {"r²SCAN": {"sign": "as of holes", "Hall_density_1e22_per_cm3": 11.6, "Hall_density_per_atom": 2.43, "Hall_mobility_for_each_nm_of_path_cm2_V_s": 0.221}, "PBEsol": {"sign": "as of holes", "Hall_density_1e22_per_cm3": 10.9, "Hall_density_per_atom": 2.27, "Hall_mobility_for_each_nm_of_path_cm2_V_s": 0.241}, "r²SCAN with spin–orbit coupling": {"sign": "as of holes", "Hall_density_1e22_per_cm3": 0.83, "Hall_density_per_atom": 0.174, "Hall_mobility_for_each_nm_of_path_cm2_V_s": 2.39}}, "by_band_in_r²SCAN_for_equal_paths": {"about": "The bands near the Fermi level, upwards in energy, but for those with next to no part. Two that a screw axis sticks together on a face of the zone count as one.", "bands": [{"percent_of_the_conductivity": 0.0, "part_of_the_mean_Hall_coefficient_1e-10_m3_C": 0.006}, {"percent_of_the_conductivity": 2.3, "part_of_the_mean_Hall_coefficient_1e-10_m3_C": 1.2}, {"percent_of_the_conductivity": 53.8, "part_of_the_mean_Hall_coefficient_1e-10_m3_C": 10.9}, {"percent_of_the_conductivity": 29.7, "part_of_the_mean_Hall_coefficient_1e-10_m3_C": -7.1}, {"percent_of_the_conductivity": 13.0, "part_of_the_mean_Hall_coefficient_1e-10_m3_C": -3.58}, {"percent_of_the_conductivity": 1.1, "part_of_the_mean_Hall_coefficient_1e-10_m3_C": -0.878}]}, "magnetoresistance": {"about": "The rise of the resistivity in a field, in % and to no finer than 0.001, for equal paths. It depends only on the field times the path. A mean is over fields and currents along x, y and z. These values have no lab check.", "transverse_mean": {"r²SCAN": {"100 T nm": 7.8, "1000 T nm": 170.0}, "PBEsol": {"100 T nm": 7.5, "1000 T nm": 160.0}, "LAK": {"100 T nm": 7.7, "1000 T nm": 160.0}, "HSE06": {"100 T nm": 8.4, "1000 T nm": 170.0}, "r²SCAN with spin–orbit coupling": {"100 T nm": 5.3, "1000 T nm": 140.0}}, "longitudinal_mean": {"r²SCAN": {"100 T nm": 3.4, "1000 T nm": 34.0}, "PBEsol": {"100 T nm": 3.1, "1000 T nm": 33.0}, "LAK": {"100 T nm": 3.5, "1000 T nm": 34.0}, "HSE06": {"100 T nm": 3.7, "1000 T nm": 38.0}, "r²SCAN with spin–orbit coupling": {"100 T nm": 1.8, "1000 T nm": 23.0}}, "in_r²SCAN_at_100_T_nm": {"field along x": {"current along x": 2.9, "current along y": 5.0, "current along z": 10.0}, "field along y": {"current along x": 5.0, "current along y": 2.9, "current along z": 10.0}, "field along z": {"current along x": 8.3, "current along y": 8.3, "current along z": 4.3}}}, "Fermi_surface": {"r²SCAN": {"rho_lambda_1e-16_ohm_m2": {"along a": 21.9, "along c": 31.3, "mean": 24.4}, "mean_speed_1e5_m_s": 3.85, "ballistic_conductance_1e15_S_m2": {"(001)": 0.251, "(100)": 0.327, "(110)": 0.323, "(101)": 0.324, "(111)": 0.321}}, "PBEsol": {"rho_lambda_1e-16_ohm_m2": {"along a": 21.0, "along c": 32.7, "mean": 23.9}, "mean_speed_1e5_m_s": 3.75, "ballistic_conductance_1e15_S_m2": {"(001)": 0.243, "(100)": 0.338, "(110)": 0.332, "(101)": 0.334, "(111)": 0.331}}, "LAK": {"rho_lambda_1e-16_ohm_m2": {"along a": 21.9, "along c": 28.9, "mean": 23.8}, "mean_speed_1e5_m_s": 3.88, "ballistic_conductance_1e15_S_m2": {"(001)": 0.265, "(100)": 0.329, "(110)": 0.327, "(101)": 0.328, "(111)": 0.326}}, "HSE06": {"rho_lambda_1e-16_ohm_m2": {"along a": 21.7, "along c": 29.4, "mean": 23.7}, "mean_speed_1e5_m_s": 4.41, "ballistic_conductance_1e15_S_m2": {"(001)": 0.264, "(100)": 0.331, "(110)": 0.331, "(101)": 0.329, "(111)": 0.329}}, "r²SCAN with spin–orbit coupling": {"rho_lambda_1e-16_ohm_m2": {"along a": 27.0, "along c": 47.2, "mean": 31.5}, "mean_speed_1e5_m_s": 3.26, "ballistic_conductance_1e15_S_m2": {"(001)": 0.176, "(100)": 0.262, "(110)": 0.255, "(101)": 0.259, "(111)": 0.253}}}, "at_0_K": {"Hall_coefficient_1e-10_m3_C": {"r²SCAN": {"equal_mean_free_paths": {"field along a": 4.85, "field along c": -4.26, "mean": 1.81}, "equal_relaxation_times": {"field along a": 7.2, "field along c": 1.48, "mean": 5.29}}}, "largest_change_of_a_component_with_finer_meshes_and_sheets_in_r²SCAN": {"equal_mean_free_paths": {"1e-10_m3_C": 0.019, "percent_of_the_largest_component": 0.4}, "equal_relaxation_times": {"1e-10_m3_C": 0.006, "percent_of_the_largest_component": 0.1}}}, "copper_calculated_likewise": {"Hall_coefficient_at_295_K_1e-10_m3_C": {"with_the_phonons'_scattering": {"r²SCAN": -0.399, "PBEsol": -0.389, "RPBE": -0.477}, "equal_mean_free_paths": {"r²SCAN": -0.357, "PBEsol": -0.358, "LAK": -0.35, "HSE06": -0.375}, "equal_relaxation_times": {"r²SCAN": -0.452, "PBEsol": -0.453, "LAK": -0.444, "HSE06": -0.472}}, "transverse_magnetoresistance_at_100_T_nm_percent": {"r²SCAN": 0.027, "PBEsol": 0.027, "LAK": 0.027, "HSE06": 0.028}}, "structure_in_r²SCAN": {"conventional_cell": {"lengths_A": [6.5572, 6.5572, 22.3829], "angles_deg": [90.0, 90.0, 90.0]}, "primitive_vectors_A": [[-3.2786, 3.2786, 11.1914], [3.2786, -3.2786, 11.1914], [3.2786, 3.2786, -11.1914]], "fractional_sites": [["Ba", 0.0, 0.0, 0.0], ["Ba", 0.75, 0.25, 0.5], ["Ba", 0.25, 0.75, 0.5], ["Ir", 0.5894, 0.0894, 0.5], ["Ir", 0.0894, 0.5894, 0.5], ["Ir", 0.4106, 0.9106, 0.5], ["Ir", 0.9106, 0.4106, 0.5], ["Ge", 0.1965, 0.1965, 0.0], ["Ge", 0.8035, 0.8035, 0.0], ["Ge", 0.3081, 0.3081, 0.0], ["Ge", 0.6919, 0.6919, 0.0], ["Ge", 0.5, 0.2261, 0.7261], ["Ge", 0.5, 0.7739, 0.2739], ["Ge", 0.2261, 0.5, 0.7261], ["Ge", 0.7739, 0.5, 0.2739], ["Ge", 0.3738, 0.3738, 0.4871], ["Ge", 0.8866, 0.8866, 0.5129], ["Ge", 0.3738, 0.8866, 0.0], ["Ge", 0.8866, 0.3738, 0.0], ["Ge", 0.1134, 0.6262, 0.0], ["Ge", 0.6262, 0.1134, 0.0], ["Ge", 0.1134, 0.1134, 0.4871], ["Ge", 0.6262, 0.6262, 0.5129]]}, "notes_on_the_results": {"doubts": ["In HSE06 the program warned of a possible lower state, with a gap or unpaired spins, though true metals can get that warning too. None was searched for.", "For a field along at least one axis, the Hall coefficient's sign depends on the scattering.", "In r²SCAN its bands' parts of the mean Hall coefficient for equal paths nearly cancel, so unequal scattering could change even its sign.", "In r²SCAN the Hall tensor's terms change sharply with energy, which our row of energies may not resolve, so at 295 K it may be 10% off or more."]}, "run_times": ["relaxation of the crystal in our DFT code, with no result as it ran out of memory: 308 s on 32 vCPUs (AMD EPYC).", "relaxation of the crystal in our DFT code, with no result as it ran out of memory: 2,390 s on 60 vCPUs (Intel Xeon).", "r²SCAN relaxation of the crystal, with a search for lower electronic states, in our DFT code (23 atoms): 273 s on 32 vCPUs (Intel Xeon).", "r²SCAN Fermi sheets at 295 K, with their orbits in a magnetic field, in our DFT code, in which at least one calculation stopped for want of memory: 499 s on 16 vCPUs (Intel Xeon).", "r²SCAN Fermi sheets at 295 K, with their orbits in a magnetic field, in our DFT code (23 atoms): 445 s on 16 vCPUs (Intel Xeon).", "r²SCAN Fermi sheets at 0 K, with their orbits in a magnetic field, in our DFT code, 2 runs (23 atoms): 123 to 491 s each on 16 vCPUs (AMD EPYC).", "PBEsol Fermi sheets at 295 K, with their orbits in a magnetic field, in our DFT code, in which at least one calculation stopped for want of memory: 610 s on 16 vCPUs (Intel Xeon).", "PBEsol Fermi sheets at 295 K, with their orbits in a magnetic field, in our DFT code (23 atoms): 172 s on 16 vCPUs (AMD EPYC).", "LAK Fermi sheets at 295 K, with their orbits in a magnetic field, in our DFT code, in which at least one calculation stopped for want of memory: 425 s on 16 vCPUs (AMD EPYC).", "LAK Fermi sheets at 295 K, with their orbits in a magnetic field, in our DFT code (23 atoms): 667 s on 16 vCPUs (Intel Xeon).", "HSE06 Fermi sheets at 295 K, with their orbits in a magnetic field, in our DFT code, in which at least one calculation stopped for want of memory: 1,051 s on 16 vCPUs (Intel Xeon).", "HSE06 Fermi sheets at 295 K, with their orbits in a magnetic field, in our DFT code (23 atoms): 228 s on 16 vCPUs (AMD EPYC).", "r²SCAN with spin–orbit coupling Fermi sheets at 295 K, with their orbits in a magnetic field, in our DFT code, in which at least one calculation stopped for want of memory, 2 runs: 280 to 599 s each on 16 vCPUs (AMD EPYC, Intel Xeon).", "r²SCAN with spin–orbit coupling Fermi sheets at 295 K, with their orbits in a magnetic field, in our DFT code (23 atoms): 348 s on 32 vCPUs (AMD EPYC 9755).", "r²SCAN Fermi sheets at 295 K, for the sum over their triangles, in our DFT code, in which at least one calculation stopped for want of memory: 248 s on 16 vCPUs (AMD EPYC).", "r²SCAN Fermi sheets at 295 K, for the sum over their triangles, in our DFT code (23 atoms): 1,655 s on 32 vCPUs (Intel Xeon).", "PBEsol Fermi sheets at 295 K, for the sum over their triangles, in our DFT code, in which at least one calculation stopped for want of memory, 2 runs: 240 to 242 s each on 16 vCPUs (AMD EPYC, Intel Xeon 6975P-C).", "PBEsol Fermi sheets at 295 K, for the sum over their triangles, in our DFT code, 2 runs (23 atoms): 1,113 to 2,028 s each on 32 vCPUs (AMD EPYC, Intel Xeon).", "LAK Fermi sheets at 295 K, for the sum over their triangles, in our DFT code, in which at least one calculation stopped for want of memory: 530 s on 16 vCPUs (Intel Xeon).", "LAK Fermi sheets at 295 K, for the sum over their triangles, in our DFT code (23 atoms): 783 s on 32 vCPUs (AMD EPYC).", "HSE06 Fermi sheets at 295 K, for the sum over their triangles, in our DFT code, in which at least one calculation stopped for want of memory: 358 s on 16 vCPUs (AMD EPYC).", "HSE06 Fermi sheets at 295 K, for the sum over their triangles, in our DFT code (23 atoms): 6,400 s on 32 vCPUs (Intel Xeon).", "r²SCAN with spin–orbit coupling Fermi sheets at 295 K, for the sum over their triangles, in our DFT code, in which at least one calculation stopped for want of memory: 518 s on 16 vCPUs (AMD EPYC 9755).", "r²SCAN with spin–orbit coupling Fermi sheets at 295 K, for the sum over their triangles, in our DFT code, in which at least one calculation stopped for want of memory: 282 s on 32 vCPUs (Intel Xeon).", "r²SCAN with spin–orbit coupling Fermi sheets at 295 K, for the sum over their triangles, in our DFT code (23 atoms): 2,024 s on 32 vCPUs (AMD EPYC)."]}